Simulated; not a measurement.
{"formula": "ZrS3", "space_group": "P2_1/m", "property": "relaxed structure and ground state", "method": {"name": "vdW-DF2", "program": "VASP 6.6.1", "in_general": "The crystal is relaxed with density functional theory in VASP, a plane-wave PAW code, using vdW-DF2, a nonlocal van der Waals functional, with spin. DFT starts from a learned potential's guess (PET-MAD or PET-OMat) where that lies near the starting structure, and from the starting structure too where the guess goes far. A few collinear magnetic orders are tried wherever a moment survives, and the relaxation keeps the starting symmetry unless such an order lowers it. All this is at 0 K, for perfectly ordered crystals, without zero-point energy, spin–orbit coupling or a Hubbard U. VASP gives the energies, forces and stresses, and our own optimiser moves the atoms and the cell, with the stress corrected for the finite cutoff."}, "values": {"volume_Å3_per_atom": 23.04, "density_g_per_cm3": 3.38, "formation_energy_eV_per_atom": -1.32, "band_gap_eV": 1.33, "least_direct_gap_eV": 1.37, "magnetic_order": "none"}, "structure": {"cell": {"a": 5.32, "b": 3.737, "c": 9.333, "beta": 96.68}, "sites": [["Zr", "2e", 0.219, 0.25, 0.3467], ["S", "2e", 0.0177, 0.25, 0.8246], ["S", "2e", 0.62, 0.25, 0.8281], ["S", "2e", 0.7391, 0.25, 0.4485]], "relaxed_in": "vdW-DF2", "starting_structure": "a calculated one from the Materials Project", "before_relaxation": {"space_group": "P2_1/m", "cell": {"a": 5.178, "b": 3.652, "c": 9.198, "beta": 97.42}, "sites": [["Zr", "2e", 0.2152, 0.25, 0.3482], ["S", "2e", 0.0234, 0.25, 0.8238], ["S", "2e", 0.6257, 0.25, 0.8241], ["S", "2e", 0.7379, 0.25, 0.4472]]}}, "notes_on_the_results": {"notes": ["Relaxed ZrS₃: space group P2_1/m, 8 atoms in the primitive cell, 23.04 Å³ per atom, 3.38 g/cm³", "Neighbours: Zr has 8 S at 2.66 to 2.83 Å. S1 has 1 S at 2.12 Å and 2 Zr at 2.68 Å. S2 has 1 S at 2.12 Å and 2 Zr at 2.69 Å. S3 has 4 Zr (2 at 2.66, 1 at 2.82 and 1 at 2.83 Å). The shortest Zr–Zr distance is 3.74 Å.", "The strongest bonds, judged by their lengths, form layers, and the shortest contact between those is S–S at 3.79 Å.", "Formation energy: −1.320 eV per atom, from hcp Zr (space group P6_3/mmc) and orthorhombic S₈ (space group Fddd).", "Magnetism: no moments survive from a start with parallel spins.", "Band gap (vdW-DF2): 1.33 eV, indirect, from Γ to the zone-boundary point k = (0, 0, 0.5). The least direct gap is 1.37 eV, at a point near k = (0.01, 0, 0.38). Here k is in the reciprocal axes of the conventional cell."]}, "run_times": {"this_calculation": ["VASP, vdW-DF2 single point (8 atoms, 32 k-points, spin-polarised, light settings): 46 s on 16 vCPUs (Intel Xeon).", "The learned potential PET-OMat, finite-difference Hessian to precondition DFT's relaxation, 2 runs (8 atoms): 10 to 11 s each on 4 vCPUs (AMD EPYC).", "VASP, vdW-DF2 relaxation, 2 runs (8 atoms): 86 s (120 k-points, 3 steps) and 1.8 min (32 k-points, 6 steps) on 16 vCPUs (AMD EPYC).", "VASP, vdW-DF2 single point with band energies (8 atoms, 48 k-points, bands at 126 k-points): 1.7 min on 16 vCPUs (Intel Xeon).", "Together these used 92 vCPU-minutes."]}}